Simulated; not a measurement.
{"formula": "FrEuZnTe3", "space_group": "Cmcm", "property": "orbital make-up of the electronic states", "method": {"name": "r²SCAN+rVV10, with Löwdin's projections of the states", "program": "our DFT code", "known_error": "In our tests on 61 crystals, our DFT code and VASP agreed within 0.05 eV on a centre and 1 point on a share nine times in ten, but another choice of orbitals often changes a share by 10 to 60% of itself, and typically moves a centre by 0.1 eV, or by 0.3 for an early metal's d and 0.7 for a metal's p."}, "notes": ["Our DFT code projects the states on free atoms' orbitals, made orthogonal by Löwdin's method, and our own script averages over energy, so counts and shares are approximate.", "A shell's centre is the mean energy of the middle 80% of its filled states, over all its element's atoms, and its marks are the means around their 10% and 90% points. Its count includes its share of the bonds, so a formally empty shell has one too.", "In our tests against measurement (in arXiv:1505.05245 and arXiv:2007.11150), r²SCAN put the d states of Zn and Cd 1.6 to 3.2 eV too high.", "Energies are from the Fermi level, and states are counted down to −12 eV, or −17 for Eu 5d, Zn 3d, Te 5s and Te 5p. A shell may have gaps between its marks, so its centre is a mean and needn't be a level. Weight in a distant band can pull a mark far out, and the centre too.", "Densities of states are of both spins, and are converged to about 5%, except beside narrow peaks and in dips. Those at the Fermi level are averaged over about 0.1 eV, so beside a steep edge they take in its tail.", "The empty d shell of Fr isn't projected on, though those of Ca, Sr and Ba are. So the other atoms' figures take in part of that weight, and can read up to about a fifth higher than they would beside one of those three.", "The rest of the states lies in shells that aren't named, such as most elements' outer s, or in no orbital, as between the atoms. Most metals' empty p shells aren't projected on, so their neighbours' counts and shares take in part of that weight.", "The d shell of Eu is wide enough to take in part of the neighbours' states, so its weight in the filled states and at the Fermi level can be too high.", "These states are calculated without spin–orbit coupling, which would split Eu 4f and Te 5p.", "The remaining notes are on the crystal's structure and ground state.", "Nearly all the compounds of Fr from which the hull is built are copies of like elements' compounds, so a missing competing phase is likelier than usual.", "r²SCAN puts Eu's filled 4f levels too high, which narrows the gap of a compound of divalent Eu or closes it, and its volume can be 5% too small."], "caution": "The crystal's structure or ground state is in some doubt; see the notes after the results.", "structure": {"cell": {"a": 4.439, "b": 16.988, "c": 11.996}, "sites": [["Fr", "4c", 0, 0.261, 0.25], ["Eu", "4a", 0, 0, 0], ["Zn", "4c", 0, 0.5427, 0.25], ["Te", "4c", 0, 0.9471, 0.25], ["Te", "8f", 0, 0.3755, 0.5627]], "relaxed_in": "r²SCAN+rVV10", "starting_structure": "a guess, made by putting other elements into another crystal's structure, with its cell estimated from like compounds, by learned potentials and a fit to DFT's volumes"}, "values": {"filled_shells": {"Eu 5d": {"electrons_per_atom": 1.8, "centre_eV": null, "lower_mark_eV": null, "upper_mark_eV": -0.8}, "Eu 4f": {"electrons_per_atom": 6.6, "centre_eV": -0.6, "lower_mark_eV": -1.0, "upper_mark_eV": -0.3}, "Zn 3d": {"electrons_per_atom": 10.0, "centre_eV": -6.61, "lower_mark_eV": -6.7, "upper_mark_eV": -6.5}, "Te 5s": {"electrons_per_atom": 1.8, "centre_eV": -10.24, "lower_mark_eV": -10.8, "upper_mark_eV": -8.2}, "Te 5p": {"electrons_per_atom": 4.7, "centre_eV": -1.5, "lower_mark_eV": -3.3, "upper_mark_eV": -0.5}}, "states_at_the_fermi_level_per_eV_per_atom": 0.52, "mean_states_per_eV_per_atom_in_ranges_from_the_fermi_level": {"−1.5 to 0 eV": 1.74, "−0.3 to 0 eV": 0.8, "0 to 0.3 eV": 0.47, "0 to 1.5 eV": 0.11}, "shares_at_the_fermi_level_percent": {"Eu 4f": 52, "Te 5p": 43, "Eu 5d": 2, "the rest": 2}, "states_at_the_fermi_level_per_eV_per_atom_of_its_element": {"Eu 5d": 0.061, "Eu 4f": 1.63, "Zn 3d": 0.012, "Te 5s": 0.002, "Te 5p": 0.45}}, "ground_state": {"method": "r²SCAN+rVV10", "program": "our DFT code", "energy_above_hull_meV_per_atom": 30, "magnetic_order": "antiferromagnetic", "kind_of_order_is_decided_in_this_method": false}, "notes_on_the_results": {"notes": ["Part of Eu 5d lies far down, among the s bands, which pull its lower mark down to −10.2 eV, and can pull its centre too, which comes out at −3.05 eV, so neither is given as a value.", "Within 1.5 eV of the Fermi level the density of states, per eV and atom and averaged over about 0.1 eV, is highest (2.96) at −0.50 eV. It stays above half of that from −1.03 to −0.38 eV. Within 1.5 eV of the Fermi level it is lowest (0.000) at +1.40 eV.", "The remaining notes are on the crystal's structure and ground state.", "The magnetic order is undecided, since the lowest states are too close to rank with confidence.", "r²SCAN+rVV10 can choose the wrong magnetic order in a metal."]}, "run_times": {"this_property": ["Our DFT code, r²SCAN+rVV10 single point with density of states (24 atoms, 72 k-points, 360-point k-mesh for the density of states, spin-polarised): 5.3 min on 16 vCPUs (AMD EPYC)."]}}